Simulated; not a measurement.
{"formula": "Ca4NTe2", "space_group": "I4/mmm", "property": "electric field gradients and quadrupole couplings", "method": {"name": "r²SCAN+rVV10", "program": "dft", "known_error": "In our tests on 74 crystals, 83 quadrupole couplings of various elements lay typically 10% from the measured ones, and within 25% four times in five, though small ones can be far off."}, "notes": ["The gradients are for atoms at rest. Vzz is the tensor's principal value of largest size. A coupling is the size of eQVzz/h, for the isotope's tabulated quadrupole moment Q (Stone, IAEA, INDC(NDS)-0833, 2021). A site's number counts its element's sites in the structure's order.", "Spin–orbit coupling is left out, which can move the gradients at and beside Te. In our tests it moved some heavy elements' by next to nothing, and Bi's in Bi₂Se₃ by over half."], "caution": "Some of these results are doubtful; see the notes after them.", "values": {"sites": {"Ca1": {"Vzz_1e21_V_per_m2": -9.98, "asymmetry": 0.02, "isotope": "43Ca", "quadrupole_coupling_size_MHz": 9.84, "highest_NQR_line_MHz": 2.11}, "Ca2": {"Vzz_1e21_V_per_m2": -4.91, "asymmetry": 0.0, "isotope": "43Ca", "quadrupole_coupling_size_MHz": 4.85, "highest_NQR_line_MHz": 1.04}, "N": {"Vzz_1e21_V_per_m2": 1.0, "asymmetry": 0.0, "Vzz_axis": "along c (towards a neighbouring Ca)", "isotope": "14N", "quadrupole_coupling_size_MHz": 0.493, "highest_NQR_line_MHz": 0.37}, "Te": {"Vzz_1e21_V_per_m2": -5.05, "asymmetry": 0.0}}}, "structure": {"cell": {"a": 4.776, "c": 15.707}, "sites": [["Ca", "4c", 0, 0.5, 0], ["Ca", "4e", 0, 0, 0.1545], ["N", "2a", 0, 0, 0], ["Te", "4e", 0, 0, 0.3568]], "relaxed_in": "r²SCAN+rVV10", "starting_structure": "a calculated one from the Alexandria database"}, "ground_state": {"method": "r²SCAN+rVV10", "program": "dft", "energy_above_hull_meV_per_atom": 74, "magnetic_order": "none"}, "notes_on_the_results": {"notes": ["By Löwdin's projections, N's p orbital along the axis of Vzz holds 1.44 electrons, and the two across it 1.47 each on average. These counts move charge from anions to cations, so they compare only between sites with like neighbours, and to about 0.03 electron. In our tests an imbalance of under 0.2 electron followed the gradient poorly.", "At Ca1, Ca2 and Te, a coarser mesh of k-points may change the gradient by up to a quarter, or by 0.04 × 10²¹ V/m² where it is small."]}, "run_times": {"this_property": ["r²SCAN+rVV10 single point with electric field gradients, 2 runs (7 atoms): 12 s (2,304 k-points) and 15 s (1,125 k-points) on 16 vCPUs (AMD EPYC).", "r²SCAN+rVV10 single point (7 atoms, 512 k-points): 18 s on 4 vCPUs (AMD EPYC).", "Together these used 8.4 vCPU-minutes."]}}